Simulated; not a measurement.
{"formula": "Ni2Rh6Pt", "space_group": "C2/m", "property": "magnetocrystalline anisotropy and orbital moments", "method": {"name": "r²SCAN with spin–orbit coupling, in the projected form, by second variation, summed by tetrahedra, without the spins' canting", "program": "dft", "known_error": "On 20 ferromagnetic metals in our tests, given their measured structures and orders, it had the measured easy direction for 16 and the anisotropy constant within a factor of two for 10, but another order can reverse its sign. r²SCAN has no unique form for spins that can tilt. On 60 random magnets with small cells, in the DFT code but with smearing, older PAW data and coarser k-meshes, the spin–orbit part in its multicollinear form, which we trust less, differed from the projected form's by a median of 21%, and had the other sign for 6."}, "notes": ["The anisotropy field is 2K/M, the magnetic hardness is √(K/μ₀M²), and the bound on the energy product is for a coercivity as large as that field.", "With so heavy an element, second variation can be a third off a self-consistent result.", "The anisotropy is for 0 K, and includes the dipolar energy. We haven't tested the orbital moments against measurements.", "An element's sites are numbered as they come in the structure.", "The remaining notes are on the crystal's structure and ground state.", "r²SCAN can give a metal moments that are too large, or that the real one lacks, and can choose the wrong order."], "values": {"anisotropy_constant_MJ_per_m3": 3.07, "anisotropy_energy_meV_per_magnetic_atom": 1.2, "easy_axis": "[0.74 0 1]", "hard_axis": "[−0.64 0 1]", "direction_is_clear_of_the_k_point_error": true, "anisotropy_field_T": 19, "magnetic_hardness_parameter": 4.71, "bound_on_the_energy_product_kJ_per_m3": 35, "spin_magnetisation_T": 0.42, "orbital_moments_μB": {"spins along [0.74 0 1]": {"Ni": 0.068, "Rh1": 0.028, "Rh2": 0.028, "Rh3": 0.013, "Pt": 0.032}, "spins along b": {"Ni": 0.047, "Rh1": 0.025, "Rh2": 0.033, "Rh3": 0.011, "Pt": 0.057}}}, "structure": {"cell": {"a": 11.497, "b": 2.676, "c": 8.034, "beta": 103.56}, "sites": [["Ni", "4i", 0.3338, 0, 0.7777], ["Rh", "4i", 0.0029, 0, 0.335], ["Rh", "4i", 0.3296, 0, 0.1151], ["Rh", "4i", 0.3294, 0, 0.4409], ["Pt", "2a", 0, 0, 0]], "relaxed_in": "r²SCAN", "starting_structure": "a calculated one from the Alexandria database"}, "ground_state": {"method": "r²SCAN", "program": "dft", "energy_above_hull_meV_per_atom": 45, "magnetic_order": "ferromagnetic"}, "notes_on_the_results": {"notes": ["Spin–orbit coupling is added to the collinear state by second variation. In r²SCAN the spin moments within atomic spheres are Ni 0.98, Rh1 0.37, Rh2 0.42, Rh3 0.36, Pt 0.25 μB. The magnetic atoms are taken to be those of Ni.", "The easiest direction is [0.74 0 1]. Spins along b cost 1.15 meV per magnetic atom more, and along [−0.64 0 1], the hardest, 1.24. The barrier between the first two is K = 3.07 MJ/m³, to within about 0.19 from the k-points and how they are summed.", "In meV per magnetic atom, the energy along b less that along [0.74 0 1] is made of +1.01 from spin–orbit coupling in second variation with smearing, +0.14 from removing the smearing and +0.00 from the dipolar fields between the atoms (without a sample's shape). Half the change in each element's spin–orbit energy is Ni +0.09, Rh +0.03, Pt +0.78. That splits what two elements cause together equally between them, and would add up to the first part if second order were exact.", "Orbital moments are means over a site's atoms, projected on orthogonalised (Löwdin) atomic orbitals, in second variation, and positive where parallel to the atom's spin.", "The dipolar part is summed over the spin density of the run without spin–orbit coupling. It leaves out each atom's field on itself, taking an atom to be all the points that lie nearest to it.", "In its projected form, r²SCAN sees the spin density only along the direction that is being tested, so a tilt of the spins away from that direction has no exchange field. Symmetry lets the spins cant when they lie along some of these directions. The projected form leaves out the energy of that canting, which can exceed the whole anisotropy, and reverse its sign.", "The finest k-mesh has 10,935 points. The directions' energies are summed on it by tetrahedra, which have no smearing but converge more slowly with the k-mesh. The density, the spin and orbital moments and the elements' shares have a Gaussian smearing of 0.1 eV. The PAW data and the cutoff, of 627 eV, are the defaults of the DFT code."]}, "run_times": {"this_property": ["r²SCAN single point (9 atoms, 405 k-points, spin-polarised): 43 s on 8 vCPUs (Intel Xeon).", "NumPy and SciPy, dipolar sum over the spin density: 4 s on 8 vCPUs (Intel Xeon).", "r²SCAN single point with force-theorem magnetic anisotropy, continued from the converged state, 2 runs (9 atoms, 405 k-points, spin-polarised): 8.6 min (3,240-point k-mesh for the non-self-consistent bands) and 16 min (10,935-point k-mesh for the non-self-consistent bands) on 8 vCPUs (Intel Xeon).", "Together these used 3.3 vCPU-hours."]}}